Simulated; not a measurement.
{"formula": "HfSiO4", "space_group": "I4_1/amd", "property": "phonon-limited carrier mobility", "of": {"carriers": "holes"}, "method": {"name": "Iterated Boltzmann equation with all phonons and electron–phonon matrix elements in PBEsol at the structure given, dipoles and quadrupoles included, on bands that our own script fitted to HSE06's, without spin–orbit coupling", "program": "ABINIT 10.8.3, and our DFT code for HSE06's bands"}, "notes": ["The conductivity mass is the harmonic mean over three axes.", "Values without an axis are means over directions.", "The remaining notes are on the crystal's structure and ground state.", "The gap in r²SCAN is typically 20 to 30% too narrow, by our tests."], "caution": "Some of these results are doubtful; see the notes after them.", "values": {"drift_mobility_300K_cm2_per_V_s": 7.1, "drift_mobility_by_axis_300K_cm2_per_V_s": {"a": 9.1, "c": 3.2}, "weighted_mobility_300K_cm2_per_V_s": 47, "diffusion_coefficient_300K_cm2_per_s": 0.18, "momentum_relaxation_time_300K_fs": 9.5, "acoustic_branches_share_of_resistance_to_nearest_5_percent": null, "conductivity_mass_300K_in_electron_masses": 2.3, "conductivity_mass_by_axis_300K_in_electron_masses": {"a": 1.8, "c": 6.1}, "density_of_states_mass_of_all_valleys_300K_in_electron_masses": 3.5, "effective_density_of_states_300K_1e19_per_cm3": 17, "modelled_seebeck_coefficient_at_1e18_per_cm3_300K_microvolt_per_K": 590, "modelled_highest_power_factor_300K_microwatt_per_cm_K2": 3.9, "electronic_permittivity": 3.5, "static_permittivity": 12.3, "highest_phonon_energy_meV": 138}, "structure": {"origin_choice": 2, "cell": {"a": 6.582, "c": 5.971}, "sites": [["Hf", "4a", 0, 0.75, 0.125], ["Si", "4b", 0, 0.25, 0.375], ["O", "16h", 0, 0.0654, 0.1949]], "relaxed_in": "r²SCAN", "starting_structure": "a measured one from the Crystallography Open Database"}, "ground_state": {"method": "r²SCAN", "program": "our DFT code", "energy_above_hull_meV_per_atom": 0, "magnetic_order": "none"}, "notes_on_the_results": {"notes": ["Along at least one direction, the mobility isn't converged.", "The power factor isn't converged with the carriers' mesh of wavevectors.", "The holes lie in one valley at Γ.", "The acoustic phonons (the three lowest branches) cause about 15% of the resistance, as found by a run with them alone.", "The permittivities are PBEsol's, with its gap widened by 1.91 eV, as much as HSE06 widens it between PBEsol's edges. 1/ε∞ − 1/ε₀, together with the polar phonons' energy, sets how strongly those of long wavelength scatter. At shorter wavelengths the scattering keeps more of PBEsol's own screening.", "The Seebeck coefficient and the power factor are from a model with these carriers alone, in which the conductivity is a power of the energy, fitted to the Boltzmann equation's solution. The power factor is the highest within the doping that the model covers, at about 10²⁰ per cm³. The model leaves out scattering by dopants, screening by their carriers, and phonon drag. In our tests on 19 samples of seven crystals, within the doping that it covers, it gave 0.3 to 1.4 times the measured Seebeck coefficients, and typically 0.8 times. It gave 1.2 to 6 times four measured power factors. Whether a crystal with so wide a gap can be doped that far isn't calculated. With a third as many wavevectors the power factor is 26% higher, so it isn't converged and is probably too high.", "With PBEsol's own bands (conductivity mass 2.4 mₑ) and electronic permittivity (3.9), the mobility would be about the same. With a third as many wavevectors for the carriers, the mobility is 23% higher, so a finer mesh would probably lower it further. That is for the mean. The coarser mesh gives 11 in the basal plane and 4.2 along c, so the mobility isn't converged along c. That coarser mesh, or one like it, gave the acoustic phonons' share and the values on PBEsol's own bands, which may be far off, so the share isn't among the values.", "The holes are scattered so strongly that they may be trapped as polarons and hop. Their mobility would then be far lower than this."], "on_the_method": {"known_error": "It leaves out defects, dopants, polarons and two-phonon scattering, and our tests, in which ten mobilities came out 0.7 to 3.2 times those measured, had no carriers as slow as these."}}, "run_times": {"this_property": ["ABINIT, PBEsol search for band valleys with its ground state (12 atoms): 9.0 min on 32 vCPUs (AMD EPYC).", "ABINIT, PBEsol DFPT electron–phonon coupling with its ground state and iterative Boltzmann mobilities (12 atoms, 3×3×3 q-mesh, k-meshes up to 14×14×14 near the band edge): 83 min on 60 vCPUs (Intel Xeon)."]}}